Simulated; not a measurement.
{"formula": "CaMnCuC", "space_group": "P4/nmm", "property": "optical response and colour of a metal", "method": {"name": "r²SCAN", "program": "dft", "known_error": "In our tests on 21 metals, its reflectance near 633 nm missed the measured one by 4 percentage points in the median, but by 19 to 28 in copper, TiN and AuAl₂, and in an earlier test by 38 in VN."}, "notes": ["The spectrum is that of independent particles, without local fields or spin–orbit coupling. The free electrons' damping isn't calculated, but taken as 0.1 eV. The transitions between bands are smeared by 0.1 eV, and their lifetimes, which would smooth peaks and dips, are left out.", "A reflectance is a flat surface's at normal incidence, and the colour is that of its mirror reflection in daylight. They and ε are means over polarisations. The film is free-standing and has that mean ε, and the sunlight is AM1.5G. The sphere is far smaller than the wavelength, and a value for a range is a mean over photon energy. The dip is the lowest clear local minimum from 390 to 750 nm, and its place is only rough.", "r²SCAN puts the filled d bands of Cu too high, so any transitions from them begin too low, in a true metal by some tenths of an eV. These are the figures of the magnetic order that is given, and can change much with that order. The plasma energy and colour can be far off if the moments are false.", "The lowest plasmon is taken as the first energy at which ε₁ rises through zero with an ε₂ under 2, or under 5 if that zero is sharp. The strongest peak of energy loss can lie far higher. Over 8 eV ε₁ often grazes zero, so the plasmon can be many eV wide, and another zero could have counted. Its energy hasn't been tested against measurement.", "The remaining notes are on the crystal's structure and ground state.", "r²SCAN can give a metal moments that are too large, or that the real one lacks, and can choose the wrong order."], "caution": "The crystal's structure or ground state is in some doubt; see the notes after the results.", "values": {"unscreened_plasma_energy_of_free_electrons_eV": 3.29, "least_unscreened_plasma_energy_over_polarisations_eV": 1.96, "polarisation_of_plasmon_and_onset": "across c", "lowest_plasmon_eV": 11.44, "interband_onset_eV": null, "reflectance_percent": {"450 nm": 37, "550 nm": 48, "633 nm": 52, "650 nm": 50}, "permittivity_at_633_nm": {"ε1": -3.0, "ε2": 14}, "dip_in_reflectance": {"wavelength_nm": 700, "reflectance_percent": 48}, "interband_ε2": {"0.5 eV": 40, "0.75 eV": 49, "1 eV": 25, "1.25 eV": 18, "1.5 eV": 16, "2 eV": 13, "3 eV": 6.7, "5 eV": 7.4}, "plasmonic_quality_−ε1/ε2_at_633_nm": 0.21, "colour_CIELAB": {"L*": 75, "a*": 2, "b*": 12, "C*": 12}, "sunlight_absorbed_by_an_opaque_piece_percent": 49, "daylight_through_a_10_nm_film_percent": 40, "width_of_hyperbolic_range_eV": 0.0, "absorption_of_a_small_sphere_in_water_um2_per_um3": {"400 to 700 nm": 22, "700 to 1350 nm": 6.9}, "mean_interband_ε2_from_800_to_2500_nm": 29}, "structure": {"origin_choice": 2, "cell": {"a": 3.41, "c": 10.182}, "sites": [["Ca", "2c", 0.25, 0.25, 0.2531], ["Mn", "2a", 0.75, 0.25, 0], ["Cu", "2b", 0.75, 0.25, 0.5], ["C", "2c", 0.25, 0.25, 0.8982]], "relaxed_in": "r²SCAN", "starting_structure": "a calculated one from the Alexandria database"}, "ground_state": {"method": "r²SCAN", "program": "dft", "energy_above_hull_meV_per_atom": 152, "magnetic_order": "ferromagnetic", "kind_of_order_is_decided_in_this_method": false}, "notes_on_the_results": {"notes": ["The free electrons' plasma energy is 3.29 eV (3.8 across c and 2.0 along c). The plasmon is given for light polarised across c, where the crystal conducts best. That polarisation's ε₁ first rises through zero at 0.63 eV, but with an ε₂ of 62 that is too damped to count as a plasmon. The lowest zero that is sharp, or has little loss, is the plasmon at 11.44 eV.", "For light polarised across c, the ε₂ of the transitions between bands is already over 1 at 0.3 eV, the lowest energy that is looked at, so no onset is given. A clear window, in which it stays under 1 just above the plasmon, is looked for only where the plasmon lies under 5 eV.", "At 633 nm, by axis, ε is −7.2 + 17i across c and 5.3 + 8.5i along c. Depending on the polarisation, it reflects 61% across c and 33% along c, a contrast of 28 points.", "The absorption of a small sphere of it in water has no strong, clear peak between 0.5 and 5 eV, but rises to 58 μm² per μm³ by 5 eV. The sphere's plasmon needs ε₁ near −3.5 and a small ε₂.", "From 0.68 eV to 3.03 eV, ε₁ is negative for one polarisation and positive for another, and that is the widest of several such stretches. But to count as hyperbolic it has to be larger in size than ε₂ in both, and no such range is 0.05 eV wide. Within that stretch it comes nearest at 1.00 eV, where ε is −24 + 33i across c and 8.7 + 12i along c.", "The remaining notes are on the crystal's structure and ground state.", "The magnetic order is undecided, since the lowest states are too close to rank with confidence."]}, "run_times": {"this_property": ["r²SCAN single point with independent-particle optics (8 atoms, 800 k-points, 400-point k-mesh for the optics, 109 bands, k·p interpolation between the k-points, spin-polarised): 3.4 min on 4 vCPUs (Intel Xeon)."]}}